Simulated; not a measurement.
{"formula": "BaLa2MnS5", "space_group": "I4/mcm", "property": "band gap", "method": {"name": "HSE06, without phonons or spin–orbit coupling", "program": "dft", "known_error": "In our tests on eight chalcogenides of divalent manganese, HSE06 missed the measured gap by 0.3 eV on average, and was about 1 eV too narrow in the one oxide."}, "notes": ["Coordinates of k are in the reciprocal axes of the conventional cell.", "The remaining notes are on the crystal's structure and ground state.", "r²SCAN can choose the wrong magnetic order, or give one to a crystal that really has none."], "values": {"band_gap_eV": 2.26, "gap_type": "indirect", "valence_top_at": "Γ", "conduction_bottom_at": "zone-boundary point k = (0, 0, 1)", "least_direct_gap_eV": 2.33, "least_direct_gap_at": "zone-boundary point k = (0, 0, 1)"}, "structure": {"cell": {"a": 8.023, "c": 13.817}, "sites": [["Ba", "4a", 0, 0, 0.25], ["La", "8h", 0.1627, 0.6627, 0], ["Mn", "4b", 0, 0.5, 0.25], ["S", "4c", 0, 0, 0], ["S", "16l", 0.1514, 0.6514, 0.3646]], "relaxed_in": "r²SCAN", "starting_structure": "a measured one from the Crystallography Open Database"}, "ground_state": {"method": "r²SCAN", "program": "dft", "energy_above_hull_meV_per_atom": 0, "band_gap_eV": 1.59, "magnetic_order": "antiferromagnetic"}, "run_times": {"this_property": ["HSE06 single point with band energies (18 atoms, 16 k-points, bands at 3 k-points, spin-polarised): 2.9 min on 16 vCPUs (AMD EPYC)."]}}